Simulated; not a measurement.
{"formula": "Li2VO2(PO4)", "space_group": "Pna2_1", "property": "Seebeck coefficient against doping and temperature", "of": {"carriers": "holes"}, "method": {"name": "Boltzmann equation at a constant relaxation time, on HSE06's bands with spin–orbit coupling, as our own script fitted them to its levels and r²SCAN's", "program": "The DFT code and BoltzTraP2 26.3.1", "known_error": "In our only tests with gaps over 1 eV in r²SCAN, on three oxides and TiCoSb, whose gaps reach 2.2 eV, it fell short of all 14 measured coefficients, typically by a third. Our checks add no k-points between the lines that a note describes, so a value can occasionally be off by several times what they show, above all where many bands cross near an edge, as in a supercell."}, "notes": ["Each mass is that of one parabolic band with as many holes and the same conductivity or Seebeck coefficient.", "The values without an axis are for grains of all orientations side by side.", "While one sign of carrier conducts, the coefficient depends on how the relaxation time changes with energy, and not on its length. The second set of values has scattering in proportion to the density of states, which in doped crystals missed measurements by more, nearly always falling short, and sometimes had the wrong sign.", "Doping only moves the Fermi level in the static crystal's bands, which is crude at 10²¹ per cm³. Phonon drag and polarons are left out, and whether the crystal can be so doped or so heated isn't calculated.", "The remaining notes are on the crystal's structure and ground state.", "In a chromate or an alkali metal's vanadate, the gap in r²SCAN can be too wide, as four were by 15 to 23% in our tests."], "caution": "Some of these results are doubtful; see the notes after them.", "values": {"net_doping_per_cm3": [1e+18, 1e+19, 1e+20, 1e+21], "seebeck_coefficient_microvolt_per_K": {"300 K": [756, 558, 360, 167], "600 K": [815, 617, 418, 220], "900 K": [854, 656, 458, 260]}, "seebeck_coefficient_with_scattering_by_density_of_states_microvolt_per_K": {"300 K": [699, 501, 304, 123], "600 K": [790, 591, 393, 200], "900 K": [838, 640, 442, 246]}, "seebeck_coefficient_by_axis_microvolt_per_K": {"a": {"300 K": [734, 536, 338, 146], "600 K": [805, 607, 409, 213], "900 K": [null, null, null, null]}, "b": {"300 K": [755, 556, 359, 166], "600 K": [812, 614, 416, 217], "900 K": [855, 656, 458, 261]}, "c": {"300 K": [768, 569, 371, 177], "600 K": [821, 622, 424, 225], "900 K": [855, 656, 458, 260]}}, "conductivity_over_relaxation_time_1e18_per_ohm_m_s": {"300 K": [0.0037, 0.037, 0.37, 3.2], "600 K": [0.0022, 0.022, 0.22, 2.0], "900 K": [0.0016, 0.016, 0.16, 1.5]}, "conductivity_over_relaxation_time_by_axis_1e18_per_ohm_m_s": {"a": {"300 K": [0.0021, 0.021, 0.21, 1.7], "600 K": [0.0011, 0.011, 0.11, 0.97], "900 K": [null, null, null, null]}, "b": {"300 K": [0.0041, 0.041, 0.4, 3.5], "600 K": [0.0024, 0.024, 0.24, 2.2], "900 K": [0.0017, 0.017, 0.17, 1.6]}, "c": {"300 K": [0.0049, 0.049, 0.49, 4.4], "600 K": [0.0031, 0.031, 0.31, 2.9], "900 K": [0.0023, 0.023, 0.23, 2.2]}}, "fermi_level_below_the_valence_band_top_eV": {"300 K": [-0.17, -0.11, -0.05, 0.02], "600 K": [-0.4, -0.28, -0.16, -0.04], "900 K": [-0.65, -0.47, -0.29, -0.1]}, "conductivity_mass_in_electron_masses": {"300 K": [7.6, 7.6, 7.7, 8.8], "600 K": [13, 13, 13, 14], "900 K": [17, 17, 18, 19]}, "seebeck_mass_in_electron_masses": {"300 K": [7.7, 7.7, 7.6, 7.2], "600 K": [6.0, 6.0, 6.0, 5.7], "900 K": [5.4, 5.4, 5.4, 5.3]}, "highest_power_factor_over_relaxation_time_1e10_W_per_m_K2_s": {"300 K": 9.1, "600 K": 9.8, "900 K": 10}, "doping_at_that_power_factor_per_cm3": {"300 K": 8e+20, "600 K": 1e+21, "900 K": 1e+21}, "seebeck_coefficient_at_that_power_factor_microvolt_per_K": {"300 K": 183, "600 K": 220, "900 K": 260}, "gap_of_these_bands_eV": 4.87}, "structure": {"cell": {"a": 10.295, "b": 4.63, "c": 8.52}, "sites": [["Li", "4a", 0.0885, 0.0262, 0], ["Li", "4a", 0.1317, 0.5343, 0.2976], ["V", "4a", 0.1094, 0.481, 0.6792], ["P", "4a", 0.2181, 0.0827, 0.4809], ["O", "4a", 0.0121, 0.2992, 0.1501], ["O", "4a", 0.0489, 0.2564, 0.8064], ["O", "4a", 0.0817, 0.232, 0.4894], ["O", "4a", 0.2125, 0.7361, 0.1182], ["O", "4a", 0.215, 0.757, 0.49], ["O", "4a", 0.221, 0.6876, 0.8236]], "relaxed_in": "r²SCAN", "starting_structure": "a calculated one from the Materials Project"}, "ground_state": {"method": "r²SCAN", "program": "dft", "energy_above_hull_meV_per_atom": 4, "magnetic_order": "none"}, "notes_on_the_results": {"notes": ["The holes are so heavy that they may hop rather than move in bands, which the calculation assumes.", "The bands are r²SCAN's, corrected by a fit to HSE06's own levels at 36 k-points. Near the edges the fit misses a point that is left out of it by about 2 meV, on average.", "The bands have a gap of 4.87 eV.", "Within 0.3 eV of their top, the valence bands have maxima at the zone-boundary point k = (0.5, 0, 0) (one valley, shared by 2 bands, 0.01 eV lower), at a point near k = (0.5, 0.24, 0.5) (2 valleys, 0.08 eV lower), at the zone-boundary point k = (0.5, 0.5, 0) (one valley, 0.10 eV lower), at Γ (one valley, 0.14 eV lower) and further off at other points. Here k is in the reciprocal axes of the conventional cell. Valleys with a barrier of under 15 meV between them count as one. Where two bands cross, the interpolation can make the crossing look like a valley.", "The sums count the calculated bands' states within 1.2 eV of the band edges, with BoltzTraP2's limit on the Fermi function's argument (fd._FD_XMAX) set to 60. For the second set, our script finds the mean squared velocity at each energy in bins of 0.005 meV, on up to eight randomly shifted k-meshes.", "BoltzTraP2 interpolated the bands from 140 k-points that symmetry leaves distinct, and misses further points near the edges by about 3 meV. The crystal's lattice planes lie up to 10.3 Å apart, so each k-point near a band edge was put on a line of 12 across the zone, at right angles to those planes. As a check, the sums were repeated with lines of half as many, and with a Fourier series that is smoother from one line to the next, each time with other random shifts. That changes the given tables of Seebeck coefficients and conductivities by 4% or less, with a coefficient's size taken as at least 86 μV/K and at most 500. Any that it changes by over 5%, or doesn't give, is null, as is an axis's coefficient wherever its conductivity is. So is any mass or power factor that rests on one, or itself changes by over 10%, or whose best doping isn't settled.", "The highest power factor is sought among the dopings of 10¹⁷ to 10²¹ per cm³ that give the coefficient the carriers' own sign, and leave the Fermi level within 0.5 eV of the gap. At 600 and 900 K it is still rising at one of those limits."]}, "run_times": {"this_property": ["r²SCAN+SOC single point with band energies, 5 runs (40 atoms, 45 k-points): from 26 s (bands at 4 k-points) to 1.9 min (bands at 26 k-points) on 16 vCPUs (Intel Xeon), summing to 7.0 min.", "Gaussian-process model of a hybrid's correction to the bands, 3 runs: 1 to 2 s each on 4 vCPUs (AMD EPYC), summing to 4 s.", "HSE06+SOC single point with band energies, 4 runs (40 atoms, 8 k-points, light settings): from 2.5 min (bands at 6 k-points) to 8.5 min (bands at 9 k-points) on 32 vCPUs, summing to 22 min.", "r²SCAN+SOC single point with band energies, 2 runs (40 atoms, 45 k-points): 2.3 min (bands at 48 k-points) and 5.8 min (bands at 49 k-points) on 16 vCPUs (Intel Xeon).", "BoltzTraP2, band interpolation and Boltzmann transport, 3 runs (40 atoms, 60 bands): from 68 s to 73 s (both of those: 140 irreducible k-points) on 4 vCPUs (Intel Xeon), summing to 3.5 min.", "BoltzTraP2, band interpolation and search for valleys (40 atoms, 60 bands, 49 irreducible k-points): 3 s on 4 vCPUs (Intel Xeon).", "Together these used 16 vCPU-hours."]}}